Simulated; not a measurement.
{"formula": "C5H7Br3N2", "space_group": "P2_1/c", "property": "relaxed structure and formation energy", "method": {"name": "r²SCAN+rVV10", "program": "dft", "known_error": "On molecular and organic crystals with hydrogen in our tests, none with a Hubbard U, it put 14 formation energies 0.1 eV per atom below their measured enthalpies, and made volumes 5% too small, on average. Its competing phases and elements may have used any of our builds. Put on one zero, their energies agreed within 0.13 meV per atom in nine of ten, but about one magnetic run in fifty ended in another state."}, "notes": ["The hull is built from a list of measured and predicted phases of these elements, in the same method. Most of those were relaxed by a learned potential and then loosely by DFT, which in a few left the potential's cell as it was.", "The formation energy leaves out zero-point energy, which matters with so much hydrogen, and in our tests those of compounds rich in N–H bonds lay 0.06 to 0.19 eV per atom below their measured enthalpies.", "The cohesive energy is relative to free atoms, and not to free molecules.", "An organic compound can lie far above the hull and still keep, since its bonds change only over high barriers.", "The groups are judged by their atoms' distances, and leave out bonds to metals.", "A label such as C1 counts that element's sites, in the structure's order.", "The formation energy is relative to graphite, H₂ molecules, N₂ molecules and solid Br₂.", "Our list of phases has no other structure of this formula, so none was compared.", "In a crystal of molecules, the gap in r²SCAN+rVV10 was typically 35 to 45% narrower than by G₀W₀ in our tests."], "structure": {"cell": {"a": 5.565, "b": 11.156, "c": 14.266, "beta": 103.9}, "sites": [["C", "4e", 0.0242, 0.1316, 0.4097], ["C", "4e", 0.057, 0.1523, 0.7805], ["C", "4e", 0.2411, 0.1891, 0.8677], ["C", "4e", 0.433, 0.2168, 0.5019], ["C", "4e", 0.4228, 0.689, 0.5116], ["H", "4e", 0.0077, 0.2273, 0.7307], ["H", "4e", 0.0414, 0.6224, 0.0245], ["H", "4e", 0.092, 0.0456, 0.3904], ["H", "4e", 0.1106, 0.6181, 0.7014], ["H", "4e", 0.1269, 0.662, 0.1489], ["H", "4e", 0.1345, 0.0802, 0.7456], ["H", "4e", 0.4874, 0.558, 0.6278], ["N", "4e", 0.2245, 0.2184, 0.4258], ["N", "4e", 0.4542, 0.1325, 0.9051], ["Br", "4e", 0.1186, 0.638, 0.437], ["Br", "4e", 0.4135, 0.0859, 0.222], ["Br", "4e", 0.4799, 0.1057, 0.6018]], "relaxed_in": "r²SCAN+rVV10", "before_relaxation": {"source": "a measured one from the Crystallography Open Database", "space_group": "P2_1/c", "cell": {"a": 5.594, "b": 11.252, "c": 14.486, "beta": 104.57}, "sites": [["C", "4e", 0.0235, 0.1294, 0.4055], ["C", "4e", 0.0555, 0.1603, 0.7747], ["C", "4e", 0.2374, 0.1931, 0.8635], ["C", "4e", 0.4291, 0.2178, 0.4981], ["C", "4e", 0.4301, 0.6904, 0.5154], ["H", "4e", 0.0121, 0.2294, 0.7353], ["H", "4e", 0.0403, 0.6242, 0.039], ["H", "4e", 0.0863, 0.0532, 0.3931], ["H", "4e", 0.0896, 0.6287, 0.7103], ["H", "4e", 0.1062, 0.6531, 0.1483], ["H", "4e", 0.1255, 0.1014, 0.7413], ["H", "4e", 0.4987, 0.5734, 0.6251], ["N", "4e", 0.2217, 0.2167, 0.4219], ["N", "4e", 0.448, 0.1359, 0.9002], ["Br", "4e", 0.1269, 0.6375, 0.4415], ["Br", "4e", 0.4124, 0.0808, 0.2213], ["Br", "4e", 0.4778, 0.1097, 0.5978]]}}, "values": {"formation_energy_eV_per_atom": -0.124, "energy_above_hull_meV_per_atom": 252, "cohesive_energy_eV_per_atom": 4.18, "band_gap_eV": 4.26, "gap_is_direct": true, "least_direct_gap_eV": 4.26, "density_g_per_cm3": 2.59, "volume_Å3_per_atom": 12.64, "magnetic_order": "none", "covalent_groups_of_non_metals_per_formula_unit": {"C5H7Br2N2": 1}, "dimensions_of_bonding": 0, "is_polar": false, "nearest_neighbours_Å": {"H–N": 1.04, "C–H": 1.09, "C–N": 1.34, "C–C": 1.36, "C–Br": 1.86, "H–Br": 2.19}, "neighbours": {"C1": "3 H at 1.09 Å and 1 N at 1.45 Å", "C2": "3 H at 1.09 Å and 1 C at 1.47 Å", "C3": "2 N at 1.34 Å and 1 C at 1.47 Å", "C4 and C5": "1 C at 1.36 Å, 1 N at 1.37 to 1.39 Å (C–C–N 107°) and 1 Br at 1.86 Å", "H1, H2, H3, H4, H5 and H6": "1 C at 1.09 Å", "H7": "1 N at 1.04 Å, facing 1 Br at 2.19 Å (N–H···Br 169°)", "N1": "3 C (1 at 1.34, 1 at 1.39 and 1 at 1.45 Å)", "N2": "1 H at 1.04 Å and 2 C at 1.34 and 1.37 Å (C–N–C 110°)", "Br1 and Br3": "1 C at 1.86 Å", "Br2": "1 H at 2.19 Å"}, "lowest_mixture_of_other_formulas": [{"formula": "NH4Br", "space_group": "P-43m", "share_of_atoms": 0.397, "formation_energy_eV_per_atom": -0.6, "structure_is_from": "the Materials Project"}, {"formula": "NH4Br3", "space_group": "Pnma", "share_of_atoms": 0.294, "formation_energy_eV_per_atom": -0.467, "structure_is_by_analogy": true}, {"formula": "C", "share_of_atoms": 0.294}, {"formula": "N2", "space_group": "P4_2/mnm", "share_of_atoms": 0.015, "formation_energy_eV_per_atom": -0.047, "structure_is_from": "the Materials Project"}], "energy_above_that_mixture_meV_per_atom": 252}, "measured": ["Measured at 150 K: a = 5.594 Å, b = 11.252 Å, c = 14.486 Å and β = 104.57° (Bahnous et al., Acta Crystallographica E, 2012; COD 2234724). The relaxed volume is 2.6% smaller. In the measured cell, the relaxed fractional coordinates put every atom but H within 0.13 Å of its measured place, and every H within 0.25 Å. A measured place of H is often rough, above all where it was found with X-rays, which hardly see H and put it too near the atom that it is bonded to.", "Measured: volume 12.98 Å³/atom (150 K, diffraction)."], "notes_on_the_results": {"notes": ["DFT reaches this structure both by itself and after a learned potential has taken the relaxation's first steps. No distortion of lower symmetry was looked for, except any that an order of spins or orbitals brings, so the crystal may be unstable against one.", "The strongest bonds, judged by their lengths, form separate C₅H₇N₂Br₂ groups and single Br atoms, and the shortest contact between those is H–Br at 2.19 Å. Between atoms other than H it is N–Br at 3.23 Å.", "The relaxed crystal is itself among the listed phases, and the Materials Project or the COD lists a sample in its space group.", "No moments survive from a start with parallel spins.", "The band gap is direct, at the zone-boundary point k = (0.5, 0, 0). Here k is in the reciprocal axes of the conventional cell."]}, "run_times": {"relaxation_and_ground_state": ["The learned potential PET-MAD, first guess at the structure, which DFT may not use (68 atoms): 30 s on 4 vCPUs (Intel Xeon).", "r²SCAN+rVV10 single point, 2 runs (68 atoms, 12 k-points, spin-polarised): 17 to 19 s each on 16 vCPUs (AMD EPYC).", "r²SCAN+rVV10 relaxation, 4 runs (68 atoms): from 15 s (12 k-points, 2 steps) to 42 s (12 k-points, 14 steps) on 16 vCPUs (AMD EPYC), summing to 1.8 min.", "r²SCAN+rVV10 single point with band energies, 3 runs (68 atoms, 12 k-points): from 25 s (bands at 34 k-points) to 33 s (bands at 62 k-points) on 16 vCPUs, summing to 89 s.", "Together these used 64 vCPU-minutes."]}}